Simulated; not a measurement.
{"material": "amorphous Sn₆₉Zn₂₅Ga₆ oxide", "nominal_atomic_percent": {"Ga": 2.21, "O": 63.24, "Sn": 25.37, "Zn": 9.19}, "how_its_cells_were_made": "The learned potential PET-MAD-S 1.6 cooled 6 melts of about 98 atoms (starting temperature 3300 to 4100 K) at 72 to 220 K/ps, with its pressure corrected to DFT's, to 45% of their starting temperature, and then to 300 K in a few ps. VASP, in r²SCAN+rVV10 without spin, then relaxed each glass's atoms and volume at 0 K. Springs kept the hot anions from pairing. So fast a quench leaves more disorder than a real glass has, and the composition may really crystallise or unmix.", "cell": "Number 3 of 6. One cell's values scatter about the glass's.", "atoms_in_the_cell": {"Ga": 2, "O": 62, "Sn": 25, "Zn": 9}, "structure": {"method": "A learned potential's quench, last relaxed in r²SCAN+rVV10 by our DFT code.", "cubic_cell_side_angstrom": 10.658, "positions_angstrom": {"Ga": [[8.88, 1.92, 8.3], [5.15, 9.89, 5.04]], "O": [[8.18, 4.95, 5.16], [3.93, 3.37, 0.68], [1.02, 3.89, 8.52], [9.29, 3.33, 7.07], [1.27, 9.1, 10.23], [5.92, 8.62, 0.42], [3.56, 6.55, 0.77], [3.22, 9.31, 1.48], [5.54, 9.57, 3.02], [8.04, 1.92, 4.27], [3.84, 7.27, 3.76], [6.69, 7.07, 2.39], [7.13, 9.84, 5.31], [5.46, 10.62, 8.74], [1.87, 9.84, 7.1], [6.16, 6.84, 5.14], [10.57, 1.27, 7.73], [1.49, 8.05, 5.23], [2.04, 6.94, 8.17], [8.66, 7.38, 6.21], [7.85, 0.8, 7.25], [6.02, 2.66, 8.68], [2.41, 3.34, 6.4], [4.76, 0.67, 0.56], [7.08, 2.33, 0.9], [9.88, 2.61, 2.21], [5.08, 3.84, 5.28], [9.85, 10.11, 5.56], [7.23, 4.35, 2.73], [9.9, 9.25, 8.35], [8.55, 8.64, 3.43], [9.6, 6.09, 3.47], [10.63, 0.45, 0.2], [8.88, 7.79, 0.64], [5.02, 1.08, 5.61], [1.43, 1.37, 5.19], [4.73, 8.81, 6.54], [9.42, 5.14, 0.99], [3.68, 4.39, 8.76], [3.28, 10.25, 4.26], [3.63, 8.8, 9.19], [1.39, 5.76, 2.75], [0.09, 0.16, 3.29], [6.2, 4.88, 0.16], [0.82, 6.41, 10.61], [7.39, 8.36, 8.26], [4.56, 4.97, 2.67], [8.18, 0.07, 1.98], [10.59, 3.31, 4.56], [8.11, 0.6, 9.83], [0.46, 5.36, 6.28], [9.32, 2.91, 9.86], [3.39, 6.13, 6.11], [7.12, 5.15, 7.66], [5.11, 1.99, 3.01], [5.19, 6.71, 8.56], [2.17, 0.99, 1.96], [2.53, 3.28, 3.38], [2.28, 1.11, 9.28], [0.59, 8.39, 2.38], [9.55, 5.92, 8.81], [1.35, 3.77, 0.55]], "Sn": [[5.65, 3.52, 1.71], [8.46, 9.51, 6.93], [7.52, 8.84, 1.68], [10.5, 6.71, 1.73], [2.72, 4.61, 1.8], [4.58, 7.83, 2.05], [6.26, 1.26, 10.1], [10.51, 4.57, 10.05], [5.6, 8.61, 9.07], [1.24, 10.04, 5.07], [0.79, 10.5, 8.8], [1.12, 9.99, 1.44], [9.03, 1.55, 0.72], [5.65, 4.7, 8.93], [7.96, 6.9, 4.31], [2.42, 7.46, 10.08], [8.86, 3.75, 3.67], [4.07, 0.33, 2.45], [4.66, 5.65, 4.58], [2.3, 5.04, 7.43], [0.51, 2.79, 6.49], [8.64, 10.63, 4.02], [9.08, 5.36, 6.95], [0.95, 2.09, 3.24], [2.9, 8.09, 6.71]], "Zn": [[6.21, 2.38, 4.63], [6.48, 6.88, 7.02], [3.55, 2.53, 5.06], [7.6, 5.71, 1.15], [0.87, 6.25, 4.57], [5.95, 1.25, 7.23], [9.28, 7.75, 9.39], [3.61, 10.62, 9.85], [2.59, 2.94, 9.84]]}}, "density": {"method": "The volume that VASP's r²SCAN+rVV10 gave after the learned potential's quench.", "known_error": "It was 4% from the measured density (root mean square) in 45 oxide glasses and dense films.", "g_per_cm3": 6.43}, "thermal_conductivity": {"method": "Calculated by the harmonic theory of Allen and Feldman, in r²SCAN+rVV10 without spin, by our plane-wave PAW DFT code. That relaxed the cell's atoms again at its volume, to 0.003 eV/Å, and found its force constants by perturbation theory, at 500 eV and Γ. They were interpolated to 4×4×4 wavevectors, with the long-ranged forces of the Born charges. A mode's diffusivity sums its couplings to the others by the heat flux, and we gave that sum's delta function a Gaussian's standard deviation of 1.1 meV, which is four spacings of the lower half of the modes. The modes have Bose–Einstein statistics, and the structure is frozen at every temperature. Anharmonicity, the long free paths of sound waves, any electrons' heat and a film's interfaces are left out.", "known_error": "It usually reads low, and it failed its check on films. For about 55 bulk oxide glasses at room temperature, it gave a median 0.8 of the measured value, and 0.65 to 1.1 for eight in ten. About a quarter of those were measured as diffusivities, which we multiplied by our own heat capacities. For 19 oxide and nitride films the median was 0.8 too, but that range was 0.5 to 1.6, and it predicted the changes between one laboratory's films no better than assuming none. In–Zn and In–Ga–Zn oxides read 0.45 to 0.75, and no oxide of Hf or Zr could be checked. Other temperatures are nearly unchecked, and the cold values can be much lower still, as Si₃N₄'s was at 100 K.", "at_300_k_w_per_m_k": 0.832, "along_x_y_and_z_at_300_k_w_per_m_k": [0.846, 0.817, 0.832], "by_temperature_w_per_m_k": {"100 K": 0.449, "150 K": 0.601, "200 K": 0.706, "250 K": 0.779, "300 K": 0.832, "400 K": 0.896, "500 K": 0.932, "600 K": 0.954}}, "dielectric_response": {"method": "Perturbation theory in r²SCAN+rVV10 by our DFT code, on a shifted 2×2×2 mesh, with the ions' part from the harmonic modes at Γ. One soft mode can dominate that part in a cell.", "known_error": "These weren't themselves checked against measurements. In 356 oxide cells both constants were a median 2% above those of a method in VASP, whose static constant erred by about 25% against measured oxides. That one was 1.6 to 1.8 times too high for five of nine films with much La or Zr, and only 0.4 to 0.6 of the four highest measured constants, those of Nb₂O₅, SrTa₂O₆, LaLuO₃ and a bismuth borate.", "electronic_dielectric_constant": 4.28, "static_dielectric_constant": 15.4, "mean_born_charges_e": {"Ga": 3.2, "O": -2.09, "Sn": 4.12, "Zn": 2.22}}, "notes_on_the_results": {"remarks": ["1 of the 6 melts showed Bragg peaks at first, and ended amorphous only when cooled again, faster."]}, "run_times": ["r²SCAN+rVV10 relaxation, perturbation theory with a field and Allen–Feldman sums in our DFT code (98 atoms): 655 s on 16 vCPUs (AMD EPYC)."]}